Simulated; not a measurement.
{"formula": "TaFe2", "space_group": "P6_3/mmc", "property": "relaxed structure and ground state", "method": {"name": "PBEsol", "program": "VASP 6.6.1", "in_general": "The crystal is relaxed with density functional theory in VASP, a plane-wave PAW code, using PBEsol, a GGA functional, with spin. DFT starts from a learned potential's guess (PET-MAD or PET-OMat) where that lies near the starting structure, and from the starting structure too where the guess goes far. A few collinear magnetic orders are tried wherever a moment survives, and the relaxation keeps the starting symmetry unless such an order lowers it. All this is at 0 K, for perfectly ordered crystals, without zero-point energy, spin–orbit coupling, a Hubbard U or long-range dispersion forces. VASP gives the energies, forces and stresses, and our own optimiser moves the atoms and the cell, with the stress corrected for the finite cutoff."}, "structure": {"cell": {"a": 4.699, "c": 7.734}, "sites": [["Ta", "4f", "1/3", "2/3", 0.0661], ["Fe", "2a", 0, 0, 0], ["Fe", "6h", 0.8292, 0.6584, 0.25]], "relaxed_in": "PBEsol", "starting_structure": "a calculated one from the Materials Project", "before_relaxation": {"space_group": "P6_3/mmc", "cell": {"a": 4.865, "c": 7.906}, "sites": [["Ta", "4f", "1/3", "2/3", 0.0577], ["Fe", "2a", 0, 0, 0], ["Fe", "6h", 0.8307, 0.6614, 0.25]]}}, "values": {"volume_Å3_per_atom": 12.32, "density_g_per_cm3": 13.14, "formation_energy_eV_per_atom": -0.251, "band_gap_eV": 0.0, "magnetic_order": "ferrimagnetic", "net_spin_moment_μB_per_formula_unit": 0.41, "largest_atomic_spin_moment_μB": 0.81}, "notes_on_the_results": {"notes": ["Relaxed TaFe₂: space group P6_3/mmc, 12 atoms in the primitive cell, 12.32 Å³ per atom, 13.14 g/cm³", "Neighbours: Ta has 12 Fe (6 at 2.75, 3 at 2.76 and 3 at 2.78 Å) and 4 Ta (1 at 2.84 and 3 at 2.90 Å). Fe1 has 6 Fe at 2.38 Å and 6 Ta at 2.76 Å [icosahedron]. Fe2 has 6 Fe (2 at 2.29, 2 at 2.38 and 2 at 2.41 Å) and 6 Ta (4 at 2.75 and 2 at 2.78 Å) [icosahedron].", "Formation energy: −0.251 eV per atom, from bcc Ta (space group Im-3m) and hcp Fe (space group P6_3/mmc, antiferromagnetic in PBEsol, unlike the real metal; PBEsol puts this form 36 meV per atom lower than bcc Fe).", "Magnetism: undecided, since the lowest states are too close to rank with confidence. One has opposed spins and no net moment, and the results here are for another, which is ferrimagnetic, with a net moment of 0.41 μB per formula unit (μ₀M = 0.130 T). Spins are parallel out to 2.29 Å, and opposed in all of the Fe1–Fe2 pairs at 2.38 Å and in none of the Fe2–Fe2 pairs at 2.41 Å. The moments within atomic spheres, whose radii are about 0.4 of each atom's shortest bond and so grow with it, are Ta −0.07, Fe1 −0.81, Fe2 0.62 μB.", "This is the lowest state found from 30 collinear starts. On the structure relaxed from parallel spins, rougher runs with fewer k-points give the states these energies in meV per Fe, by the share of pairs that are opposed: this order (none of Fe2–Fe2 at 2.29 Å, all of Fe1–Fe2 at 2.38 Å, none of Fe2–Fe2 at 2.41 Å, none at 4.07 Å and none at 4.11 Å), 0; none of Fe2–Fe2 at 2.29 Å, none at 2.41 Å, none at 4.07 Å and all at 4.11 Å (0.9 μB on only 3/4 of the Fe), +4.2; none of Fe2–Fe2 at 2.29 Å, 2/3 at 2.41 Å, 2/3 at 4.07 Å and 2/3 at 4.11 Å (0.7 μB on only 3/4 of the Fe), +5.8. Some spins of a parallel start turned over by themselves, so there is no relaxed parallel state to compare with. The list leaves out further states, from +9.2 up.", "Band gap (PBEsol): none, so it is a metal. The density of states at the Fermi level, averaged over about 0.1 eV, is 0.91 per eV per atom. Its spin polarisation is 2%, in favour of the majority spin."]}, "run_times": {"this_calculation": ["VASP, PBEsol single point, 34 runs (12 atoms): from 79 s (196 k-points, light settings) to 16 min (196 k-points, spin-polarised, light settings) on 16 vCPUs, summing to 4.0 h.", "VASP, PBEsol single point, 4 runs (24 atoms, 96 k-points, spin-polarised, light settings): 13 to 79 min each on 32 vCPUs, summing to 4.1 h.", "The learned potential PET-OMat, finite-difference Hessian to precondition DFT's relaxation, 8 runs (12 atoms): 8 to 13 s each on 4 vCPUs (AMD EPYC), summing to 79 s.", "VASP, PBEsol relaxation, 8 runs (12 atoms, spin-polarised): from 11 min (196 k-points, 5 steps) to 29 min (144 k-points, 10 steps) on 16 vCPUs, summing to 2.6 h.", "VASP, PBEsol single point with band energies (12 atoms, 405 k-points, bands at 88 k-points, spin-polarised): 14 min on 16 vCPUs (AMD EPYC).", "Together these used 239 vCPU-hours."]}}